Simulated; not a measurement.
{"material": "amorphous Sb₃₃Ge₁₇S₅₀", "nominal_atomic_percent": {"Ge": 17.0, "S": 50.0, "Sb": 33.0}, "how_its_cells_were_made": "A learned potential (a NEP) cooled 6 melts of about 100 atoms (starting temperature 1200 K) at 0.7 K/ps, under 0.3 GPa, and another, PET-MAD, annealed them. VASP, in r²SCAN+rVV10 without spin, then relaxed each glass's atoms and volume at 0 K. The melts were cooled under a load, which was chosen to bring six trial glasses near their measured densities. So fast a quench leaves more disorder than a real glass has, and the composition may really crystallise or unmix.", "cells": 6, "density": {"method": "The volume that VASP's r²SCAN+rVV10 gave after the learned potential's quench.", "known_error": "It was about 4% under the measured density in 32 chalcogenide glasses and films.", "g_per_cm3": 4.11}, "thermal_conductivity": {"method": "Calculated by the harmonic theory of Allen and Feldman, in r²SCAN+rVV10 without spin, by our plane-wave PAW DFT code. That relaxed each cell's atoms again at its volume, to 0.003 eV/Å, and found its force constants by perturbation theory, at 300 eV and Γ. They were interpolated to 4×4×4 wavevectors, with the long-ranged forces of the Born charges. Those forces are left out in cells 2, 3 and 5, and the levels there are smeared by 0.05 eV. A mode's diffusivity sums its couplings to the others by the heat flux, and we gave that sum's delta function a Gaussian's standard deviation of 0.48 to 0.5 meV, which is four spacings of the lower half of the modes. The modes have Bose–Einstein statistics, and the structure is frozen at every temperature. Anharmonicity, the long free paths of sound waves, any electrons' heat and a film's interfaces are left out.", "known_error": "It usually reads low, and it failed its check on changes. For about 35 chalcogenide glasses and films at room temperature, it gave a median of about 0.75 of the measured value, and 0.6 to 1.15 for eight in ten. Most bulk selenides read about 0.7, as did Ge₂Sb₂Te₅, the best-measured film, while one laboratory's films and two Te-rich glasses mostly read high. It followed the changes among bulk Ge–Ga–Se glasses, but among like tellurides it did worse than assuming none. Other temperatures are unchecked, and many such glasses soften or crystallise below 600 K.", "numerical_tests": "In tests on about ten chalcogenide cells, another k-point moved the value at 300 K by up to 4%, and the recommended 500 eV by about 1% at most. Leaving out the Born charges' forces lowered it by 2 to 6%. VASP's force constants, with our own sum, gave 7% more in one cell. Twice the atoms moved GeSe₂'s by −1 ± 3%.", "cautions": ["Some of these results are doubtful; see the notes after them."], "at_300_k_w_per_m_k": 0.165, "its_standard_error_over_the_cells": 0.003, "by_cell_at_300_k_w_per_m_k": {"1": 0.162, "2": 0.158, "3": 0.159, "4": 0.18, "5": 0.162, "6": 0.168}, "thermal_diffusivity_at_300_k_mm2_per_s": 0.119, "by_temperature_w_per_m_k": {"100 K": 0.141, "150 K": 0.153, "200 K": 0.159, "250 K": 0.163, "300 K": 0.165, "400 K": 0.167, "500 K": 0.168, "600 K": 0.168}, "notes_on_the_results": {"cautions": ["In cell 1, some interpolated modes away from Γ are imaginary, and are left out.", "Cell 5: Its response to a field was very uneven, or off by over 10% by the program's estimate, so it was run again without the field."]}}, "minimum_thermal_conductivity": {"method": "Cahill and Pohl's formula, for comparison, with the speeds of sound from Voigt's averages of VASP's r²SCAN+rVV10 elastic constants. For those a learned potential proposed how the ions follow a strain.", "known_error": "It reads high. For about 35 chalcogenides, the value at 300 K was a median 1.3 times the measured one, and 1.1 to 2.1 for eight in ten. Such cells' Young's moduli average about 14% under the measured ones, so the speeds are probably a little low.", "longitudinal_and_transverse_speeds_km_per_s": [2.67, 1.52], "at_300_k_w_per_m_k": 0.34, "at_high_temperature_w_per_m_k": 0.35}, "thermodynamics": {"method": "Our harmonic sums over the same r²SCAN+rVV10 modes of our DFT code, at constant volume.", "known_error": "They weren't checked against measurements. They leave out anharmonicity, expansion, the glass transition and the configurational entropy.", "heat_capacity_j_per_g_k": {"100 K": 0.224, "150 K": 0.278, "200 K": 0.308, "250 K": 0.325, "300 K": 0.336, "400 K": 0.347, "500 K": 0.353, "600 K": 0.356}, "vibrational_entropy_at_300_k_j_per_k_and_mole_of_atoms": 36.5, "zero_point_energy_mev_per_atom": 33.0}, "vibrations": {"method": "Our sums over the same harmonic r²SCAN+rVV10 modes and Allen–Feldman diffusivities of our DFT code, with the cells pooled. A participation ratio is 1 where all atoms share a mode's energy equally.", "known_error": "They weren't checked against measurements. In four cells of various glasses, VASP's wavenumbers agreed within about 5 cm⁻¹ (root mean square). So small a cell describes the lowest band poorly, and overstates a localised mode's participation ratio.", "columns": ["per cent of the modes", "their mean diffusivity in mm²/s", "per cent of the conductivity at 300 K", "their mean participation ratio at Γ", "per cent of the infrared intensity at Γ, by the Born charges of cells 1, 4 and 6"], "by_wavenumber_per_cm": {"0 to 50": [11.9, 0.343, 36.9, 0.35, 1.5], "50 to 100": [20.9, 0.179, 33.5, 0.4, 5.1], "100 to 150": [18.0, 0.092, 14.5, 0.31, 9.4], "150 to 200": [13.5, 0.046, 5.3, 0.22, 8.0], "200 to 250": [4.6, 0.019, 0.7, 0.06, 9.2], "250 to 300": [9.5, 0.049, 3.7, 0.11, 28.0], "300 to 350": [11.9, 0.044, 3.9, 0.12, 21.2], "350 to 400": [7.8, 0.024, 1.3, 0.09, 13.6], "400 to 450": [2.1, 0.01, 0.1, 0.06, 4.1]}}, "dielectric_response": {"method": "Perturbation theory in r²SCAN+rVV10 by our DFT code, on one shifted k-point, with the ions' part from the harmonic modes at Γ. One soft mode can dominate that part in a cell, so these are medians over cells 1, 4 and 6.", "known_error": "These weren't checked against measurements, and defect levels in a quenched cell's gap can inflate them. In 99 chalcogenide cells the electronic constant was a median 6% above that of a method in VASP, and the static one 9%. In cells 1, 4 and 6, the program warned that the k-points may be too few for this response.", "electronic_dielectric_constant": 10.1, "static_dielectric_constant": 20.5, "mean_born_charges_e": {"Ge": 2.39, "S": -1.97, "Sb": 1.79}}, "run_times": ["r²SCAN+rVV10 relaxation, perturbation theory with a field and Allen–Feldman sums in our DFT code, 4 runs (98 to 102 atoms): 584 to 748 s each on 16 vCPUs (AMD EPYC).", "r²SCAN+rVV10 relaxation, perturbation theory and Allen–Feldman sums in our DFT code, 3 runs (98 to 102 atoms): 566 to 709 s each on 16 vCPUs (AMD EPYC)."]}